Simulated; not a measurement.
{"formula": "Ti2TaMo", "space_group": "F-43m", "property": "magnetic moments under pressure", "method": {"name": "r²SCAN, from cells of slightly less and more volume with the shape and atoms relaxed, at 0 K", "program": "dft", "known_error": "In our tests of r²SCAN on three strongly magnetic metals, the net moment's fall with pressure was within 12% of the measured one in two of them, but three times too small in YFe₂, and in 29 crystals whose d ln m/d ln V was 1 or more, another meta-GGA found no magnetic order in half, and typically differed by a factor of two in the rest."}, "notes": ["The values leave out spin–orbit coupling.", "The remaining notes are on the crystal's structure and ground state.", "r²SCAN can give a metal moments that are too large, or that the real one lacks, and can choose the wrong order."], "structure": {"cell": {"a": 6.46}, "sites": [["Ti", "4a", 0, 0, 0], ["Ti", "4c", 0.25, 0.25, 0.25], ["Ta", "4b", 0.5, 0.5, 0.5], ["Mo", "4d", 0.75, 0.75, 0.75]], "relaxed_in": "r²SCAN", "starting_structure": "a calculated one from the Open Quantum Materials Database"}, "values": {"log_moment_slope_with_log_volume": 1.21, "hydrostatic_bulk_modulus_GPa": 167}, "ground_state": {"method": "r²SCAN", "program": "dft", "energy_above_hull_meV_per_atom": 56, "magnetic_order": "ferromagnetic"}, "notes_on_the_results": {"notes": ["With 2% less and more volume (steps of 0.02 in ln V), and the shape and atoms relaxed, in the same magnetic order, the pressure changes by +3.47 and −3.21 GPa, which is a bulk modulus of 167 GPa.", "The integral of the spin density's size, which is 0.72 μB per atom, changes by −2.31% when squeezed and by +2.53% when stretched, so d ln m/d ln V is 1.21. The net moment changes by −0.002 and +0.002 μB per formula unit.", "The remaining notes are on the crystal's structure and ground state.", "Another structure of this formula, one from Alexandria in space group Immm, lies 38 meV per atom below the crystal."]}, "run_times": {"this_property": ["r²SCAN relaxation in a fixed cell, 3 runs (4 atoms, 15×15×15 k-mesh, spin-polarised, 1 step): 10 to 13 s each on 16 vCPUs (Intel Xeon), summing to 35 s."]}}